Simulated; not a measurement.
{"formula": "GdRh3C", "space_group": "Pm-3m", "property": "electric field gradients and quadrupole couplings", "method": {"name": "r²SCAN", "program": "dft", "known_error": "In our tests on 74 crystals, none a known magnet or with a U, 83 quadrupole couplings lay typically 10% from the measured ones, but small ones can be far off, and in four salts with nearly degenerate d orbitals Fe's Mössbauer splittings were mostly 1.6 to 3 times too large."}, "notes": ["The gradients are for atoms at rest. Vzz is the tensor's principal value of largest size.", "Spin–orbit coupling is left out, which can move the gradients at and beside Gd. In our tests it moved some heavy elements' by next to nothing, and Bi's in Bi₂Se₃ by over half.", "The gradients are those of the magnetic state, whose order, uneven filling of the orbitals or slight distortion can give a site a gradient or an asymmetry that the structure's symmetry forbids. Where it makes a site's atoms differ, the largest is given.", "The remaining notes are on the crystal's structure and ground state.", "r²SCAN can choose the wrong magnetic order in a metal."], "caution": "Some of these results are doubtful; see the notes after them.", "structure": {"cell": {"a": 4.166}, "sites": [["Gd", "1a", 0, 0, 0], ["Rh", "3c", 0, 0.5, 0.5], ["C", "1b", 0.5, 0.5, 0.5]], "relaxed_in": "r²SCAN", "starting_structure": "a calculated one from the Materials Project"}, "values": {"sites": {"Gd": {"Vzz_1e21_V_per_m2": 0.0}, "Rh": {"Vzz_1e21_V_per_m2": 0.08, "asymmetry": 0.0, "Vzz_axis": "along ⟨100⟩ (towards a neighbouring C)"}, "C": {"Vzz_1e21_V_per_m2": 0.0}}}, "ground_state": {"method": "r²SCAN", "program": "dft", "energy_above_hull_meV_per_atom": 7, "magnetic_order": "antiferromagnetic", "kind_of_order_is_decided_in_this_method": false}, "notes_on_the_results": {"notes": ["At Rh, a coarser mesh of k-points changes the gradient by 14%.", "Among the atoms of Rh, Vzz lies along 3 different directions.", "By Löwdin's projections, Rh's d orbitals hold 8.28 electrons, and dxy + dx²−y² − (dxz + dyz)/2 − dz² is +0.53, with z along the axis of Vzz. These counts move charge from anions to cations, so they compare only between sites with like neighbours, and to about 0.03 electron. A positive imbalance makes Vzz more positive, but uneven p orbitals, which aren't counted, often outweigh it.", "The remaining notes are on the crystal's structure and ground state.", "The magnetic order is undecided, since the lowest states are too close to rank with confidence."]}, "run_times": {"this_property": ["r²SCAN single point with electric field gradients, 2 runs (10 atoms, spin-polarised): 80 s (14×14×14 k-mesh) and 2.5 min (11×11×11 k-mesh) on 16 vCPUs (AMD EPYC).", "r²SCAN single point (10 atoms, 9×9×9 k-mesh, spin-polarised): 1.8 min on 4 vCPUs (AMD EPYC).", "Together these used 69 vCPU-minutes."]}}